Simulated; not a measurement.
{"formula": "Sr3Pd4Sn2", "space_group": "C2/m", "property": "orbital make-up of the electronic states", "method": {"name": "r²SCAN, with Löwdin's projections of the states", "program": "our DFT code", "known_error": "In our tests on 61 crystals, our DFT code and VASP agreed within 0.05 eV on a centre and 1 point on a share nine times in ten, but another choice of orbitals often changes a share by 10 to 60% of itself, and typically moves a centre by 0.1 eV, or by 0.3 for an early metal's d and 0.7 for a metal's p."}, "notes": ["Our DFT code projects the states on free atoms' orbitals, made orthogonal by Löwdin's method, and our own script averages over energy, so counts and shares are approximate.", "A shell's centre is the mean energy of the middle 80% of its filled states, over all its element's atoms, and its marks are the means around their 10% and 90% points. Its count includes its share of the bonds, so a formally empty shell has one too.", "Energies are from the Fermi level, and states are counted down to −12 eV, or −17 for Sn 5s and Sn 5p. A shell may have gaps between its marks, so its centre is a mean and needn't be a level. Weight in a distant band can pull a mark far out, and the centre too.", "Densities of states are of both spins, and are converged to about 5%, except beside narrow peaks and in dips. Those at the Fermi level are averaged over about 0.1 eV, so beside a steep edge they take in its tail.", "The rest of the states lies in shells that aren't named, such as most elements' outer s, or in no orbital, as between the atoms. Most metals' empty p shells aren't projected on, so their neighbours' counts and shares take in part of that weight.", "The empty d shell of Sr is projected on for the shares, and not for the counts.", "The d shell of Sr is wide enough to take in part of the neighbours' states, so its weight at the Fermi level can be too high.", "These states are calculated without spin–orbit coupling, which would split Sn 5p."], "values": {"filled_shells": {"Pd 4d": {"electrons_per_atom": 9.5, "centre_eV": -2.89, "lower_mark_eV": -4.2, "upper_mark_eV": -1.8}, "Sn 5s": {"electrons_per_atom": 1.5, "centre_eV": -7.54, "lower_mark_eV": -8.6, "upper_mark_eV": -2.1}, "Sn 5p": {"electrons_per_atom": 3.3, "centre_eV": -2.5, "lower_mark_eV": -4.7, "upper_mark_eV": -0.3}}, "states_at_the_fermi_level_per_eV_per_atom": 0.54, "mean_states_per_eV_per_atom_in_ranges_from_the_fermi_level": {"−1.5 to 0 eV": 0.47, "−0.3 to 0 eV": 0.51, "0 to 0.3 eV": 0.54, "0 to 1.5 eV": 0.44}, "shares_at_the_fermi_level_percent": {"Sn 5p": 38, "Sr 4d": 24, "Pd 4d": 23, "Sn 5s": 2, "the rest": 13}, "states_at_the_fermi_level_per_eV_per_atom_of_its_element": {"Sr 4d": 0.39, "Pd 4d": 0.29, "Sn 5s": 0.038, "Sn 5p": 0.93}}, "structure": {"cell": {"a": 11.07, "b": 4.604, "c": 8.974, "beta": 99.83}, "sites": [["Sr", "2a", 0, 0, 0], ["Sr", "4i", 0.3758, 0, 0.6155], ["Pd", "4i", 0.0873, 0, 0.6361], ["Pd", "4i", 0.2657, 0, 0.9144], ["Sn", "4i", 0.3202, 0, 0.2195]], "relaxed_in": "r²SCAN", "starting_structure": "a calculated one from the Open Quantum Materials Database"}, "ground_state": {"method": "r²SCAN", "program": "our DFT code", "energy_above_hull_meV_per_atom": 17, "magnetic_order": "none"}, "notes_on_the_results": {"notes": ["Within 1.5 eV of the Fermi level the density of states, per eV and atom and averaged over about 0.1 eV, is highest (0.77) at the upper end of that range. Within 1.5 eV of the Fermi level it is lowest (0.30) at +0.75 eV."]}, "run_times": {"this_property": ["Our DFT code, r²SCAN single point with density of states, 2 runs (9 atoms, 324 k-points, 2,048-point k-mesh for the density of states): 34 to 55 s each on 16 vCPUs (AMD EPYC).", "Of these, the runs added for the analysis of the shells (methods run: r²SCAN) used 9.1 vCPU-minutes.", "Of these, the runs added for the analysis of the Fermi level (methods run: r²SCAN) used 15 vCPU-minutes.", "A calculation may also rest on runs that weren't added for it."]}}